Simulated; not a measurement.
{"formula": "La2Au7Al3", "space_group": "P2/m", "property": "Mössbauer parameters", "of": {"nucleus": "197Au"}, "method": {"name": "r²SCAN", "program": "our DFT code", "known_error": "Those of linear gold(I) were 11 to 38% too small, and those of square-planar gold(III) up to 1.9 mm/s off, most of all where the measured one is near zero."}, "notes": ["Spin–orbit coupling is left out, which can move the gradients at and beside Au. In our tests it moved some heavy elements' by next to nothing, and Bi's in Bi₂Se₃ by over half.", "The line was fitted to shifts from −1.47 to +2.45 mm/s, so one outside that range may be further off."], "values": {"sites": {"Au1": {"isomer_shift_mm_per_s": null, "quadrupole_splitting_mm_per_s": 1.74, "Vzz_1e21_V_per_m2": 16.4, "asymmetry": 0.06, "Vzz_axis": "at 72° to its shortest bond (to Al)"}, "Au2": {"isomer_shift_mm_per_s": null, "quadrupole_splitting_mm_per_s": 2.56, "Vzz_1e21_V_per_m2": 23.6, "asymmetry": 0.36, "Vzz_axis": "at 62° to its shortest bond (to Al)"}, "Au3": {"isomer_shift_mm_per_s": null, "quadrupole_splitting_mm_per_s": 0.72, "Vzz_1e21_V_per_m2": 6.58, "asymmetry": 0.47, "Vzz_axis": "at 87° to its shortest bond (to Al)"}, "Au4": {"isomer_shift_mm_per_s": null, "quadrupole_splitting_mm_per_s": -1.63, "Vzz_1e21_V_per_m2": -14.6, "asymmetry": 0.59, "Vzz_axis": "along b"}, "Au5": {"isomer_shift_mm_per_s": null, "quadrupole_splitting_mm_per_s": 1.25, "Vzz_1e21_V_per_m2": 10.8, "asymmetry": 0.73, "Vzz_axis": "at 79° to its shortest bond (to Al)"}}}, "structure": {"cell": {"a": 5.796, "b": 4.481, "c": 9.337, "beta": 91.08}, "sites": [["La", "2m", 0.2324, 0, 0.7522], ["Au", "1b", 0, 0.5, 0], ["Au", "1e", 0.5, 0.5, 0], ["Au", "1f", 0, 0.5, 0.5], ["Au", "2m", 0.2605, 0, 0.1], ["Au", "2m", 0.2856, 0, 0.4112], ["Al", "1h", 0.5, 0.5, 0.5], ["Al", "2n", 0.2379, 0.5, 0.2482]], "relaxed_in": "r²SCAN", "starting_structure": "a guess, made by putting other elements into another crystal's structure, and relaxing or resizing it with learned potentials"}, "ground_state": {"method": "r²SCAN", "program": "our DFT code", "energy_above_hull_meV_per_atom": 58, "magnetic_order": "none"}, "repeats": [{"of": "a Mössbauer calculation", "report": ["Where the record gives no value, any figure that this repeat has for it isn't a value either.", "Mössbauer parameters of ¹⁹⁷Au, by VASP in r²SCAN, for the crystal at rest and without moments. Every atom is held where it was in our DFT code's calculation of the quadrupole splitting.", "Au1: quadrupole splitting +1.93 mm/s, from Vzz = +18.0 at 75° to its shortest bond (to Al) and η = 0.25.", "Au2: quadrupole splitting +2.70 mm/s, from Vzz = +25.1 at 64° to its shortest bond (to Al) and η = 0.28.", "Au3: quadrupole splitting +0.76 mm/s, from Vzz = +7.14 at 87° to its shortest bond (to Al) and η = 0.21.", "Au4: quadrupole splitting −1.93 mm/s, from Vzz = −17.2 along b and η = 0.59.", "Au5: quadrupole splitting +1.60 mm/s, from Vzz = +13.7 at 78° to its shortest bond (to Al) and η = 0.80.", "The isomer shift isn't repeated, since VASP gives no density at a nucleus.", "Vzz is in 10²¹ V/m², and the splitting is for Q = +547 mb.", "Spin–orbit coupling is left out, which can move the gradients at and beside Au.", "The number of sites follows from the structure, which the repeat holds, so it isn't checked.", "In our repeats of about 150 crystals, VASP's gradients of over 10²¹ V/m² at Os to Hg differed in size from those of our DFT code by a median 19%, and were the larger four times in five."]}], "notes_on_the_results": {"notes": ["The parameters are for atoms at rest. Velocities are for the γ ray of 77.3 keV. The splitting has the sign of eQVzz, for the ground level's tabulated quadrupole moment Q of +547 mb (Stone, IAEA, INDC(NDS)-0833, 2021). A site's number counts its element's sites in the structure's order.", "At Au1 the isomer shift comes out as +2.28 mm/s.", "At Au2 the isomer shift comes out as +2.28 mm/s.", "At Au3 the isomer shift comes out as +2.54 mm/s.", "At Au4 the isomer shift comes out as +3.16 mm/s.", "At Au5 the isomer shift comes out as +3.36 mm/s.", "By Löwdin's projections in our DFT code, Au1's d orbitals hold 9.66 electrons, and dxy + dx²−y² − (dxz + dyz)/2 − dz² is −0.02, with z along the axis of Vzz; Au2's d orbitals hold 9.68 electrons, and dxy + dx²−y² − (dxz + dyz)/2 − dz² is −0.02, with z along the axis of Vzz; Au4's d orbitals hold 9.63 electrons, and dxy + dx²−y² − (dxz + dyz)/2 − dz² is +0.03, with z along the axis of Vzz. These counts move charge from anions to cations, so they compare only between sites with like neighbours, and to about 0.03 electron. A positive imbalance makes Vzz more positive, but uneven p orbitals, which aren't counted, often outweigh it.", "The isomer shift is against a source in Pt, from the density at the nucleus by a straight line that is fitted to the measured shifts of 12 sites. It misses those by nearly a fifth of their range, so the shift isn't given as a value."]}, "run_times": {"this_property": ["Our DFT code, r²SCAN single point with electric field gradients (12 atoms, 792 k-points): 1.9 min on 4 vCPUs (Intel Xeon).", "Our DFT code, r²SCAN single point with electric field gradients on a coarser k-mesh as a check (12 atoms, 378 k-points): 60 s on 4 vCPUs (Intel Xeon).", "Our DFT code, r²SCAN single point (12 atoms, 378 k-points): 19 s on 16 vCPUs (AMD EPYC).", "Together these used 16 vCPU-minutes."]}}